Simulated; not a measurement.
{"series": "The ions of LaCl₃₋ₙ(NMe2)ₙ, in the gas", "what_changes": "the number of Cl ligands that NMe2 replaces, n", "about": "These values are gathered from the members' own records, and the series may have further members that aren't given here. A pair of members is compared in the methods that have both. The methods disagree on it if two put it in opposite orders, each by more than any stated margin, and it's otherwise too close to tell if one is within that margin. Signs are counted likewise. A percentage is null where the mean size is within the margin. Agreement between methods doesn't show that they're right.", "quantities": [{"quantity": "the vertical ionisation energy, in eV", "methods_and_checks": ["Single points in PySCF, in a triple-zeta basis with diffuse functions (quadruple zeta for CCSD(T)), on ωB97X-D3(BJ) structures, with a shared spin–orbit shift and, unless the value is vertical, zero-point energy. A member may never have been made. The check that follows covers only the members that are marked as within it. On 24 measured vertical ionisation energies of transition metals' compounds (d⁰ and d¹⁰ halides and oxides, metallocenes and two carbonyls), ωB97M-V is off by a mean of 0.22 eV (2.3%), which passes the limit of 5% that was set beforehand, as do its trends."], "members": [{"member": "LaCl3", "note": "It's within the check.", "ωB97M-V": 11.3, "PBE0-D3(BJ)": 10.7, "r²SCAN-D4": 10.38, "B2GP-PLYP-D3(BJ)": 11.04, "CCSD(T)": 11.32}, {"member": "LaCl2(NMe2)", "ωB97M-V": 8.39, "PBE0-D3(BJ)": 8.27, "r²SCAN-D4": 8.18, "B2GP-PLYP-D3(BJ)": 8.43, "CCSD(T)": 8.53}, {"member": "La(NMe2)3", "ωB97M-V": 7.2, "PBE0-D3(BJ)": 6.58, "r²SCAN-D4": 6.25, "B2GP-PLYP-D3(BJ)": 7.15}], "agreement": {"margin": 0.05, "all methods": {"on_each_member's_sign": {"agree": 3, "disagree": 0}, "on_each_pair's_order": {"agree": 3, "disagree": 0}}, "PBE0-D3(BJ) against ωB97M-V": {"on_each_member's_sign": {"agree": 3, "disagree": 0}, "on_each_pair's_order": {"agree": 3, "disagree": 0}, "mean_difference": -0.447, "mean_absolute_difference_as_percent_of_the_mean_size": 5.0, "mean_absolute_difference_in_changes_between_members_as_percent_of_their_mean_size": 12.2}, "r²SCAN-D4 against ωB97M-V": {"on_each_member's_sign": {"agree": 3, "disagree": 0}, "on_each_pair's_order": {"agree": 3, "disagree": 0}, "mean_difference": -0.693, "mean_absolute_difference_as_percent_of_the_mean_size": 7.7, "mean_absolute_difference_in_changes_between_members_as_percent_of_their_mean_size": 18.0}, "B2GP-PLYP-D3(BJ) against ωB97M-V": {"on_each_member's_sign": {"agree": 3, "disagree": 0}, "on_each_pair's_order": {"agree": 3, "disagree": 0}, "mean_difference": -0.09, "mean_absolute_difference_as_percent_of_the_mean_size": 1.3, "mean_absolute_difference_in_changes_between_members_as_percent_of_their_mean_size": 7.3}, "CCSD(T) against ωB97M-V": {"on_each_member's_sign": {"agree": 2, "disagree": 0}, "on_each_pair's_order": {"agree": 1, "disagree": 0}, "mean_difference": 0.08, "mean_absolute_difference_as_percent_of_the_mean_size": 0.8, "mean_absolute_difference_in_changes_between_members_as_percent_of_their_mean_size": 4.1}}}, {"quantity": "the adiabatic ionisation energy, in eV", "methods_and_checks": ["Single points in PySCF, in a triple-zeta basis with diffuse functions (quadruple zeta for CCSD(T)), on ωB97X-D3(BJ) structures, with a shared spin–orbit shift and, unless the value is vertical, zero-point energy. A member may never have been made. Each ion has the lowest form that any start reached. Other isomers weren't searched for, and may lie lower. The check that follows covers only the members that are marked as within it. On 23 measured adiabatic ionisation energies of transition metals' compounds (small oxides, carbonyls, Cp compounds and three monofluorides), ωB97M-V is off by a mean of 0.22 eV (2.9%), which passes the limit of 5% that was set beforehand, as do its trends."], "members": [{"member": "LaCl3", "ωB97M-V": 10.12, "PBE0-D3(BJ)": 9.94, "r²SCAN-D4": 9.87, "B2GP-PLYP-D3(BJ)": 10.11, "CCSD(T)": 10.2}, {"member": "LaCl2(NMe2)", "ωB97M-V": 7.6, "PBE0-D3(BJ)": 7.5, "r²SCAN-D4": 7.4, "B2GP-PLYP-D3(BJ)": 7.63, "CCSD(T)": 7.71}, {"member": "La(NMe2)3", "ωB97M-V": 6.52, "PBE0-D3(BJ)": 6.37, "r²SCAN-D4": 6.24, "B2GP-PLYP-D3(BJ)": 6.5}], "agreement": {"margin": 0.05, "all methods": {"on_each_member's_sign": {"agree": 3, "disagree": 0}, "on_each_pair's_order": {"agree": 3, "disagree": 0}}, "PBE0-D3(BJ) against ωB97M-V": {"on_each_member's_sign": {"agree": 3, "disagree": 0}, "on_each_pair's_order": {"agree": 3, "disagree": 0}, "mean_difference": -0.143, "mean_absolute_difference_as_percent_of_the_mean_size": 1.8, "mean_absolute_difference_in_changes_between_members_as_percent_of_their_mean_size": 2.2}, "r²SCAN-D4 against ωB97M-V": {"on_each_member's_sign": {"agree": 3, "disagree": 0}, "on_each_pair's_order": {"agree": 3, "disagree": 0}, "mean_difference": -0.243, "mean_absolute_difference_as_percent_of_the_mean_size": 3.0, "mean_absolute_difference_in_changes_between_members_as_percent_of_their_mean_size": 2.2}, "B2GP-PLYP-D3(BJ) against ωB97M-V": {"on_each_member's_sign": {"agree": 3, "disagree": 0}, "on_each_pair's_order": {"agree": 3, "disagree": 0}, "mean_difference": 0.0, "mean_absolute_difference_as_percent_of_the_mean_size": 0.2, "mean_absolute_difference_in_changes_between_members_as_percent_of_their_mean_size": 1.4}, "CCSD(T) against ωB97M-V": {"on_each_member's_sign": {"agree": 2, "disagree": 0}, "on_each_pair's_order": {"agree": 1, "disagree": 0}, "mean_difference": 0.095, "mean_absolute_difference_as_percent_of_the_mean_size": 1.1, "mean_absolute_difference_in_changes_between_members_as_percent_of_their_mean_size": 1.2}}}, {"quantity": "the adiabatic electron affinity, in eV", "methods_and_checks": ["Single points in PySCF, in a triple-zeta basis with diffuse functions (quadruple zeta for CCSD(T)), on ωB97X-D3(BJ) structures, with a shared spin–orbit shift and, unless the value is vertical, zero-point energy. A member may never have been made. Each ion has the lowest form that any start reached. Other isomers weren't searched for, and may lie lower. The check that follows covers only the members that are marked as within it. On 36 measured adiabatic electron affinities of transition metals' compounds (mostly oxides and carbonyls, with only two halides), ωB97M-V is off by a mean of 0.20 eV (9.8%), which passes the limit of 12% that was set beforehand, as do its trends."], "members": [{"member": "LaCl3", "ωB97M-V": 1.35, "PBE0-D3(BJ)": 1.46, "r²SCAN-D4": 1.49, "B2GP-PLYP-D3(BJ)": 1.47, "CCSD(T)": 1.49}, {"member": "LaCl2(NMe2)", "ωB97M-V": 0.87, "PBE0-D3(BJ)": 0.98, "r²SCAN-D4": 1.01, "B2GP-PLYP-D3(BJ)": 0.97, "CCSD(T)": 1.02}, {"member": "La(NMe2)3", "ωB97M-V": 0.26, "PBE0-D3(BJ)": 0.42, "r²SCAN-D4": 0.45, "B2GP-PLYP-D3(BJ)": 0.37}], "agreement": {"margin": 0.05, "all methods": {"on_each_member's_sign": {"agree": 3, "disagree": 0}, "on_each_pair's_order": {"agree": 3, "disagree": 0}}, "PBE0-D3(BJ) against ωB97M-V": {"on_each_member's_sign": {"agree": 3, "disagree": 0}, "on_each_pair's_order": {"agree": 3, "disagree": 0}, "mean_difference": 0.127, "mean_absolute_difference_as_percent_of_the_mean_size": 15.3, "mean_absolute_difference_in_changes_between_members_as_percent_of_their_mean_size": 4.6}, "r²SCAN-D4 against ωB97M-V": {"on_each_member's_sign": {"agree": 3, "disagree": 0}, "on_each_pair's_order": {"agree": 3, "disagree": 0}, "mean_difference": 0.157, "mean_absolute_difference_as_percent_of_the_mean_size": 19.0, "mean_absolute_difference_in_changes_between_members_as_percent_of_their_mean_size": 4.6}, "B2GP-PLYP-D3(BJ) against ωB97M-V": {"on_each_member's_sign": {"agree": 3, "disagree": 0}, "on_each_pair's_order": {"agree": 3, "disagree": 0}, "mean_difference": 0.11, "mean_absolute_difference_as_percent_of_the_mean_size": 13.3, "mean_absolute_difference_in_changes_between_members_as_percent_of_their_mean_size": 1.8}, "CCSD(T) against ωB97M-V": {"on_each_member's_sign": {"agree": 2, "disagree": 0}, "on_each_pair's_order": {"agree": 1, "disagree": 0}, "mean_difference": 0.145, "mean_absolute_difference_as_percent_of_the_mean_size": 13.1, "mean_absolute_difference_in_changes_between_members_as_percent_of_their_mean_size": 2.1}}}, {"quantity": "the peak of the total cross section for ionisation by electrons, in Å²", "methods_and_checks": ["The binary-encounter-Bethe (BEB) model, on PySCF's Hartree–Fock orbitals with its threshold moved to DFT's ionisation energy, or on G₀W₀'s levels from ωB97X-D3(BJ). Both have core potentials beyond Ne. On 1 measured peak cross section of a transition metal's compound, BEB on Hartree–Fock's levels is off by 0.30 Å² (2.0%), but that is too few to judge."], "members": [{"member": "LaCl3", "BEB on Hartree–Fock's levels": 14.4, "BEB on G₀W₀'s levels": 15.9}, {"member": "LaCl2(NMe2)", "BEB on Hartree–Fock's levels": 19.1, "BEB on G₀W₀'s levels": 21.5}, {"member": "La(NMe2)3", "BEB on Hartree–Fock's levels": 29.4, "BEB on G₀W₀'s levels": 33.8}], "agreement": {"BEB on G₀W₀'s levels against BEB on Hartree–Fock's levels": {"on_each_member's_sign": {"agree": 3, "disagree": 0}, "on_each_pair's_order": {"agree": 3, "disagree": 0}, "mean_difference": 2.77, "mean_absolute_difference_as_percent_of_the_mean_size": 13.2, "mean_absolute_difference_in_changes_between_members_as_percent_of_their_mean_size": 19.3}}}, {"quantity": "the mean static electronic polarisability, in Å³", "methods_and_checks": ["ωB97M-V without its VV10 term, in PySCF, with all electrons in x2c-TZVPPall and diffuse functions. The polarisability is the electronic part alone, from the dipole in small static fields. The check that follows covers only the members that are marked as within it. On 16 measured polarisabilities (of hydrides, halides, three metallocenes and OsO4), ωB97M-V is off by a mean of 0.31 Å³ (3.6%), which passes the limit of 6% that was set beforehand, as do its trends."], "members": [{"member": "LaCl3", "ωB97M-V": 12.9}, {"member": "LaCl2(NMe2)", "ωB97M-V": 16.3}, {"member": "La(NMe2)3", "ωB97M-V": 23.8}]}]}